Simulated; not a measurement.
{"formula": "CeCoSi2", "space_group": "Cmcm", "property": "magnetic ground state among collinear orders", "method": {"name": "r²SCAN", "program": "dft", "known_error": "On compounds of Ce, Yb and the actinides in our tests, it told rightly whether a magnet has a net moment or is an antiferromagnet in 29 of 41, and gave moments to 30 of 43 that have no magnetic order."}, "notes": ["The moments are spins alone, and a site's is that within a sphere whose radius is about 0.4 of its atom's shortest bond.", "r²SCAN leaves the 4f electron of trivalent Ce at the Fermi level, which can make an insulator a metal. A partly filled 4f shell has several states in r²SCAN, and a calculation can end in one that is up to 0.1 eV per atom above the lowest.", "The moment on Ce is the spin alone, without the orbital moment, which opposes the spin and is usually larger."], "caution": "Some of these results are doubtful; see the notes after them.", "values": {"magnetic_order": "antiferromagnetic", "kind_of_order_is_decided_in_this_method": false, "net_moment_μB_per_formula_unit": 0.0, "site_moments_μB": {"Ce": [0.35, -0.35], "Co": [0.09, -0.09]}, "list_of_orders": [{"order": "the ground state's order (spins opposed in none of the Ce–Ce pairs at 4.01 Å, none at 4.05 Å, all at 4.11 Å and none at 5.40 Å)", "energy_meV_per_magnetic_atom": -2.5}, {"order": "spins opposed in all of the Ce–Ce pairs at 4.01 Å, all at 4.05 Å, half at 4.11 Å and half at 5.40 Å", "energy_meV_per_magnetic_atom": -1.0}, {"order": "no moments", "energy_meV_per_magnetic_atom": 0}]}, "structure": {"cell": {"a": 4.051, "b": 16.366, "c": 4.006}, "sites": [["Ce", "4c", 0, 0.1098, 0.25], ["Co", "4c", 0, 0.3214, 0.25], ["Si", "4c", 0, 0.4589, 0.25], ["Si", "4c", 0, 0.7503, 0.25]], "relaxed_in": "r²SCAN", "starting_structure": "a calculated one from the Materials Project"}, "measured": ["Measurements find no magnetic order (quoted by Gordon et al., Office of Naval Research Technical Report No. 30, 1996)."], "ground_state": {"method": "r²SCAN", "program": "dft", "energy_above_hull_meV_per_atom": 0}, "notes_on_the_results": {"notes": ["By their coarse meshes of k-points, the list's energies can be several meV off.", "The magnetic order is undecided, since the lowest states are too close to rank with confidence. The values are for one of them. Spins are parallel out to 4.05 Å, and opposed in all of the Ce–Ce pairs at 4.11 Å and in none at 5.40 Å. The spins form (010) layers 3.6 to 4.6 Å apart, two up and two down. DFT often gives a metal weak moments that the real one lacks, so this one's may not be real.", "This is the lowest state found from seven collinear starts. The list's distances and energies, per Ce, are from rougher runs with fewer k-points, on the structure relaxed from parallel spins. With the full k-points, and relaxed only where that promised a gain, this state lies 2.2 meV per Ce below parallel spins. Relaxing this order promised next to no gain, so its structure is the one to which the parallel start relaxed."]}}